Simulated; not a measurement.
{"formula": "XeF4", "space_group": "P2_1/c", "property": "spin–orbit splittings at the band edges", "method": {"name": "r²SCAN with spin–orbit coupling", "program": "dft", "known_error": "In our tests on 11 semiconductors with no atom heavier than tellurium, r²SCAN's split-off energies were typically 5% under the measured ones (in Carrier and Wei, arXiv:cond-mat/0403409), while its gaps are usually too narrow, and its spin splittings have had only one test against measurement (Sakano et al., arXiv:1205.3005)."}, "notes": ["The bands, and so the gap, were made self-consistent with spin–orbit coupling, with no atom moved.", "The crystal has an inversion, which with time reversal keeps every level twofold, so no band's spins are split.", "Coordinates of k are in the reciprocal axes of the conventional cell.", "The remaining notes are on the crystal's structure and ground state.", "In a crystal of molecules, the gap in r²SCAN+rVV10 was typically 35 to 45% narrower than by G₀W₀ in our tests.", "With spin–orbit coupling a gap in r²SCAN+rVV10 is usually too narrow, so it needn't be nearer the real one than the gap without."], "values": {"r²SCAN_gap_without_the_coupling_eV": 3.66, "r²SCAN_gap_with_the_coupling_eV": 3.45, "valence_top_at": "Γ", "conduction_bottom_at": "zone-boundary point k = (0, 0.5, 0.5)", "valence_spin_splitting_meV": 0, "valence_spin_splitting_coefficient_α_eV_Å": 0, "conduction_spin_splitting_meV": 0, "conduction_spin_splitting_coefficient_α_eV_Å": 0}, "structure": {"cell": {"a": 4.736, "b": 5.717, "c": 6.767, "beta": 121.34}, "sites": [["Xe", "2a", 0, 0, 0], ["F", "4e", 0.0575, 0.0217, 0.3087], ["F", "4e", 0.4246, 0.6646, 0.6361]], "relaxed_in": "r²SCAN+rVV10", "starting_structure": "a calculated one from the Materials Project"}, "ground_state": {"method": "r²SCAN+rVV10", "program": "dft", "energy_above_hull_meV_per_atom": 0, "magnetic_order": "none"}, "notes_on_the_results": {"notes": ["Without the coupling, neither edge is a threefold level that lies clear of the other bands, so no split-off energy is given."]}, "run_times": {"this_property": ["r²SCAN single point, 2 runs (10 atoms): 7 s (60 k-points) and 14 s (240 k-points) on 4 vCPUs (AMD EPYC).", "r²SCAN single point with band energies, 2 runs (10 atoms, 60 k-points): 8 s (bands at 22 k-points) and 15 s (bands at 107 k-points) on 4 vCPUs (AMD EPYC).", "r²SCAN+SOC single point with band energies (10 atoms, 60 k-points, with a search for the band edges over many further k-points): 7 s on 16 vCPUs (AMD EPYC).", "Together these used 4.8 vCPU-minutes."]}}